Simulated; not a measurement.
{"defect": "a dangling bond on Si, backed by three O", "passivant": "CH₃", "place": "4.3 Å into the amorphous SiO₂ from interface 2, strained Si₀.₇₅Ge₀.₂₅(110) under SiO₂", "stack": "SiO₂ on strained Si₀.₇₅Ge₀.₂₅(110)", "series": ["one dangling bond's passivants (at H127, a dangling bond on Si, backed by three O) in a stack of SiO₂ on strained Si₀.₇₅Ge₀.₂₅(110), by the passivant", "CH₃ on the dangling bonds in a stack of SiO₂ on strained Si₀.₇₅Ge₀.₂₅(110)"], "model": "The clean cell has 231 atoms and is 10.9 × 11.5 Å in the plane. It repeats 19 Å of Si₀.₇₅Ge₀.₂₅ and 12 Å of amorphous SiO₂, with no vacuum. In the plane the Si₀.₇₅Ge₀.₂₅ has r²SCAN's lattice constant of Si (a = 5.444 Å). The alloy has its share of Ge in each plane, at random, but its atoms that bond to the film's anions are all Si, and so are those that bear H. Its band edges are those of a 16-atom cell, which in r²SCAN lay within 0.06 eV (about 10% of the gap) of the mean of six random 64-atom ones. The film is one small, fully bonded network of about 2.3 g/cm³, which stands in for the glass. The channel's atoms with one, two and three bonds to O number 10, 1 and 0 at interface 1, and 10, 0 and 0 at interface 2. The cell has the bonds of a model of SiO₂ on Si(110). That is one of 48 networks that were annealed by switching bonds under a model of springs, with six H atoms on chosen sorts of site. The learned potential PET-MAD relaxed the lowest, and r²SCAN chose among eight for a low energy, a clean gap, a small field in the channel and a usual density. The cell was aged until 47 anneals and pushes with PET-MAD proposed nothing that r²SCAN put 0.01 eV lower. r²SCAN then relaxed its atoms and its period. A real interface has many local structures, and this is only one.", "method": "Plane-wave PAW DFT in our DFT code, with waves that fade out about a cutoff of 510 eV and end at 561, the one k-point (¼, ¼, ¼) and 0.01 eV of Gaussian smearing. The meta-GGA r²SCAN and the screened hybrid HSE06 each relaxed all the atoms, at a fixed lattice. The learned potential PET-MAD, which knows no charge, relaxed 22 starts of the bare defect and 70 with the passivant, and proposed their forms. Rough neutral single points, and then the relaxed states' orbitals, suggested which charges could be stable with the Fermi level between about -1.6 and 2.5 eV on HSE06's scale below. No charge past ±4 was tried, nor past ±2 in a cell that differs from the clean one only by an O atom or an added H. r²SCAN relaxed the likeliest forms, and any that were built by rule, with the charge +1, 0 or −1 when bare and 0 with the passivant. In each charge that the passivated one held, it also relaxed any new form among the lowest two that another learned potential found from those forms and 32 or more distortions. For the passivated defect that search had two rounds, whose starts and forms are counted together, repeats included. The second had more and other distortions, and handed up to twice as many forms to r²SCAN. HSE06 relaxed the lowest of them, and further starts. Each charge's lowest state was then solved again with a free spin and a search for lower electronic states. A charge counts only if it stays at the defect, and its periodic images are removed by this study's own solution of Komsa and Pasquarello's model for layered dielectrics. The single points are only of the charges that HSE06 holds. So small a cell can't show a shallow level. A layer's band edges are calculated apart, in the same functional on a k-mesh, and lined up by the potential at its inner atoms. They are the bulk material's, and lack a thin layer's confinement, though a monolayer's are those of the lone sheet. A crystal's have r²SCAN's shift from spin–orbit coupling, which nothing else has, and a glass's lie in the tails of its bands. No energy has vibrations or temperature.", "known_errors": "Against 10 measured activation energies of H₂'s reaction with dangling bonds and of the H's loss, with zero-point terms, HSE06 was 0.35 eV off on average (16% of their size). That missed our marks, but beat predicting no change between like cases. The others' mean misses were: HISS 0.36 eV (17%), r²SCAN 0.39 eV (18%). At the Si and Ge of a channel, its barriers counted from H₂ in the gas were on average 0.33 eV too low (21%), and its energies to free an H atom 0.48 eV too high (18%). Some of the measured barriers count from H₂ dissolved in the oxide, which could move that first error by 0.1 eV (6%) either way. Those are all in Si, SiGe, SiC or SiO₂, and no other material's, passivant's or step's energy was checked. r²SCAN's anharmonic X–H stretches were on average 2.6% from 12 measured ones, some of them on free surfaces. That failed our check, as it did no better between like cases than predicting no change. Against 10 measured levels of dangling bonds at Si and SiC under SiO₂, HSE06 was 0.58 eV off on average (28% of the gap). That failed our check, as it did no better between like cases than predicting no change. On Si its +1/0 levels were on average 0.31 eV too low (28%), and its 0/−1 levels 0.13 eV too high (12%). On SiC those of a C adatom over a second-layer C, which may not be the measured centre, were 2.01 eV too high (62%). Against 46 measured levels of main-group defects in bulk crystals, placed in the middle of such stacks' channels, HSE06 gave a value for 43, and was 0.13 eV off on average (7% of the gap). That missed our marks, but beat predicting no change between like cases. Against 24 measured levels of transition metals placed likewise, HSE06 was 0.18 eV off on average (13% of the gap). That passed our check. Against 9 measured levels in insulators, which are less surely assigned, HSE06 gave a value for 7, and was 0.54 eV off on average (8% of the insulator's calculated gap), mostly too low. That missed our marks, but beat predicting no change between like cases. Against 36 measured valence offsets at insulators, HSE06 was 0.73 eV off on average (36% of their size), mostly too low. That missed our marks, but beat predicting no change between like cases. HSE06's isotropic hyperfine couplings were a median of 22% from 9 measured ones. That missed our marks, but beat predicting no change between like cases. A 4×4 k-mesh moved r²SCAN's formation energies of seven defects by up to 0.03 eV (about 1%) in a stack on Si that is 12 Å wide, and a Si vacancy's by 0.18 eV (about 5%) in one of 11 Å. The search for forms had one round unless the method says two, and it can miss a lower one, above all in a glass. After one round, a harder search put some charge over 0.1 eV lower in r²SCAN in 18 of 70 random defects, by 0.55 eV on average (19% of those formation energies) and up to 1.3. After two, a third round did so in 8 of 50 others, by 0.47 eV on average (23% of those formation energies) and up to 1.0. A state with fewer than two unpaired electrons had our DFT code's light search for lower electronic states, and its standard one lowered none of 180 such states. In 139 defects, VASP's r²SCAN levels on the same structures differed by 0.02 eV on average (0.8% of the first layer's HSE06 gap). In 73 cases drawn at random, a wider search from another seed found a passivated form over 0.1 eV lower in r²SCAN for 21, by up to 3.44 eV (74% of its binding energy). In 69 cases, VASP's r²SCAN binding energy on the same structures differed by 0.03 eV on average (0.5%).", "notes": ["The stack was built round an H atom at this site, so a larger passivant may have less room than one that was there as the insulator grew.", "In each charge the search preferred forms in which the passivant stays as a cap on that atom. One with other bonds can be lower.", "Bare: In r²SCAN the search found a lower electronic state for charge −1, whose energy is given without a relaxation of its own.", "Bare: The defect may have further levels in its own layer's wider gap, since a charge whose orbital lies in the bands of Si₀.₇₅Ge₀.₂₅ can't be kept on it here.", "Bare: At a level outside the gap of Si₀.₇₅Ge₀.₂₅, one of the two charges would in time give its carrier to those bands. It stays at the defect here, since this thin cell's gap is wider or its own atoms hold it.", "With the passivant: No other charge was run, as no form had an orbital at the defect that could take one in that range. This cell can't show a shallow level.", "With the passivant: The defect may have further levels in its own layer's wider gap, since a charge whose orbital lies in the bands of Si₀.₇₅Ge₀.₂₅ can't be kept on it here.", "Bare: In a separate study of the same states, a cell of twice the area moved HSE06's level +1/0 by -0.12 eV (13% of the gap). So the levels aren't converged to better than that."], "conventions": "Edges, levels and orbitals count from each functional's own valence edge of Si₀.₇₅Ge₀.₂₅, where that layer comes nearest to the bare defect. A built-in field makes that edge vary with depth, which moves any energy that changes the charge. A binding energy is what it takes to remove the passivant, and a reaction energy is negative where passivation gives energy off. A solid element has its r²SCAN structure, a dense k-mesh, and no spin unless it's Cr, Mn, Fe, Co or Ni. An energy at an edge or at mid-gap has the Fermi level there in Si₀.₇₅Ge₀.₂₅, and each defect in its lowest held charge. Atoms keep their numbers in the clean stack, added ones follow those, and z runs across the layers. Each near atom is at its periodic image nearest the defect, so a bond may cross the cell's edge. An IAO charge is an atom's charge in our DFT code's intrinsic atomic orbitals.", "band_edges_eV": {"HSE06": {"Si₀.₇₅Ge₀.₂₅": {"valence": 0.0, "conduction": 0.9}, "amorphous SiO₂": {"valence": -3.86, "conduction": 3.61}}, "HISS": {"Si₀.₇₅Ge₀.₂₅": {"valence": 0.0, "conduction": 1.16}, "amorphous SiO₂": {"valence": -4.38, "conduction": 4.16}}, "TASK": {"Si₀.₇₅Ge₀.₂₅": {"valence": 0.0, "conduction": 0.82}, "amorphous SiO₂": {"valence": -3.62, "conduction": 4.88}}, "r²SCAN": {"Si₀.₇₅Ge₀.₂₅": {"valence": 0.0, "conduction": 0.55}, "amorphous SiO₂": {"valence": -3.26, "conduction": 3.1}}, "G₀W₀ from HSE06, in the bulk crystal, on HSE06's scale, with no like correction to the defect's levels": {"known_error": "G₀W₀'s edges aren't shown to be better than the hybrids'. It has no vertex terms or vibrations, its gap of Si is 1.41 eV, or 26% over the 1.12 measured at room temperature, and a start from r²SCAN made seven crystals' gaps 6 to 15% narrower.", "Si₀.₇₅Ge₀.₂₅": {"valence": -0.55, "conduction": 0.61}}}, "binding_energy_eV": {"against a free CH₃ radical": {"with both in charge 0": {"HSE06": 3.94, "HISS": 4.03, "r²SCAN": 3.95}, "at the valence edge": {"HSE06": 3.37, "HISS": 3.25, "r²SCAN": 3.65}, "at mid-gap": {"HSE06": 3.81, "HISS": 3.83, "r²SCAN": 3.93}, "at the conduction edge": {"HSE06": 3.94, "HISS": 4.03, "r²SCAN": 3.95}}}, "reaction_energy_at_mid-gap_eV": {"exchanging atoms with graphite and H₂ molecules": {"HSE06": -2.7, "HISS": -2.83, "r²SCAN": -2.83}, "from CH₄, giving off 1/2 H₂": {"HSE06": -1.33, "HISS": -1.38, "r²SCAN": -1.59}}, "effect on the gap of Si₀.₇₅Ge₀.₂₅": {"bare, it has a deep level in the gap; with the passivant, it is neutral across the gap": ["HSE06", "HISS", "r²SCAN"]}, "lowest_held_charges_as_the_Fermi_level_rises_through_that_gap": {"bare": {"HSE06": ["+1", "0"], "HISS": ["+1", "0"], "TASK": ["0"], "r²SCAN": ["+1", "0"]}, "passivated": {"HSE06": ["0"], "HISS": ["0"], "r²SCAN": ["0"]}}, "charge_transition_levels_eV": {"bare": {"0/−1": {"HSE06": 1.73, "HISS": 2.1, "TASK": 1.83, "r²SCAN": 1.35}}, "passivated": "No deep level was found."}, "agreement_of_the_functionals": {"spread_of_the_binding_energy_at_mid-gap": "0.12 eV, or 3% of HSE06's binding energy", "all_give_the_reaction_with_the_elements_one_sign": true, "all_give_one_effect_on_the_gap": true}, "bare_at_mid-gap_in_HSE06": [{"charge": "+1", "net_spin_moment_mu_B": 0, "atoms": [{"atom": "Si126", "bonds_angstrom": {"O208": 1.567, "O204": 1.585, "O172": 1.593, "O168": 1.815}, "bond_angles_degrees": [101.8, 105.2, 109.5, 112.2, 113.9, 114.4], "iao_charge": 1.84, "iao_charge_in_the_clean_stack": 1.58}], "new_bonds_angstrom": {"Si126–O168": 1.81}, "largest_move_of_a_host_atom_angstrom": {"within 5 Å": 1.83, "beyond": 0.72}, "included_correction_for_periodic_images_eV": 0.11}], "passivated_in_HSE06": [{"charge": "0", "net_spin_moment_mu_B": 0, "atoms": [{"atom": "C232", "bonds_angstrom": {"H235": 1.085, "H233": 1.085, "H234": 1.088, "Si126": 1.819}, "bond_angles_degrees": [107.5, 107.9, 109.0, 110.1, 110.7, 111.5], "iao_charge": -0.86}, {"atom": "H233", "bonds_angstrom": {"C232": 1.085}, "iao_charge": 0.19}, {"atom": "H234", "bonds_angstrom": {"C232": 1.088}, "iao_charge": 0.2}, {"atom": "H235", "bonds_angstrom": {"C232": 1.085}, "iao_charge": 0.19}, {"atom": "Si126", "bonds_angstrom": {"O208": 1.6, "O172": 1.613, "O204": 1.636, "C232": 1.819}, "bond_angles_degrees": [103.6, 107.6, 109.9, 110.4, 112.3, 112.5], "iao_charge": 1.71, "iao_charge_in_the_clean_stack": 1.58}], "new_bonds_angstrom": {"Si126–C232": 1.82, "C232–H233": 1.09, "C232–H234": 1.09, "C232–H235": 1.09}, "largest_move_of_a_host_atom_angstrom": {"within 5 Å": 0.46, "beyond": 0.16}, "included_correction_for_periodic_images_eV": 0.0, "near_atoms_angstrom": {"C232": [-0.04, 0.11, -0.06], "H233": [-0.51, 0.72, 0.71], "H234": [-0.77, -0.05, -0.85], "H235": [0.79, 0.69, -0.45], "Si126": [0.52, -1.47, 0.65], "O208": [-0.74, -2.36, 1.09], "O172": [1.35, -1.27, 2.02], "O204": [1.4, -2.35, -0.42], "O194": [0.83, -1.16, -2.65], "O206": [-0.9, 2.6, -1.39], "O164": [1.95, 2.08, 1.31], "Si139": [1.03, -2.59, -1.97], "O218": [-0.24, 2.16, 2.77], "O162": [-2.96, 1.94, 0.1], "O196": [-2.42, 0.83, 2.45], "O180": [0.38, 1.26, -3.37], "Si132": [1.49, 0.09, -3.39], "O190": [2.81, 0.54, -2.61], "Si147": [-2.13, -3.1, 0.98], "Si141": [-0.15, 2.68, -2.82], "Si145": [1.29, 2.64, 2.67], "O167": [-3.49, -0.48, -1.92], "Si135": [-1.4, 1.38, 3.57], "Si143": [2.76, -1.41, 2.72], "Si151": [-3.53, 1.59, 1.56]}}], "hydrogen's_vibrations_in_r²SCAN": {"charge": "0", "stretches_with_only_that_bond's_atoms_moving_per_cm": [{"bond": "C232–H235", "length_angstrom": 1.087, "with_H": {"harmonic": 3134, "anharmonic_fundamental": 3021}, "with_D": {"harmonic": 2301, "anharmonic_fundamental": 2239}}]}, "run_times": ["r²SCAN relaxation in our DFT code, 9 runs (230 to 231 atoms): 51 to 594 s each on 16 vCPUs (AMD EPYC, Intel Xeon).", "search of the defect's forms with the learned potential PET-MAD, 3 runs (230 to 234 atoms): 300 to 723 s each on 16 vCPUs (AMD EPYC, Intel Xeon).", "r²SCAN single point with a search for lower states in our DFT code, 4 runs (230 to 231 atoms): 155 to 1,405 s each on 16 vCPUs (AMD EPYC, Intel Xeon).", "r²SCAN rough single points on the proposed forms in our DFT code, 7 runs (230 to 234 atoms): 26 to 130 s each on 16 vCPUs (AMD EPYC, AMD EPYC 9755, Intel Xeon, Intel Xeon 6975P-C).", "HSE06 relaxation in our DFT code (231 atoms): 279 s on 16 vCPUs (AMD EPYC).", "HSE06 single point with a search for lower states in our DFT code, 4 runs (230 to 231 atoms): 31 to 43 s each on one H200.", "HSE06 relaxation in our DFT code, 3 runs (230 atoms): 14 to 30 s each on one H200.", "HISS single point with a search for lower states in our DFT code, 4 runs (230 to 231 atoms): 48 to 75 s each on one H200.", "TASK single point with a search for lower states in our DFT code, 4 runs (230 to 231 atoms): 124 to 415 s each on 16 vCPUs (AMD EPYC, Intel Xeon).", "r²SCAN relaxation in our DFT code, 6 runs (234 atoms): 13 to 22 s each on one H100.", "relaxations with a learned potential, and not DFT, 2 runs (234 atoms): 7 to 16 s each on one shared H100.", "r²SCAN single point with a search for lower states in our DFT code (234 atoms): 17 s on one H100.", "HSE06 relaxation in our DFT code (234 atoms): 17 s on one H100.", "HSE06 single point with a search for lower states in our DFT code (234 atoms): 38 s on one H100.", "HISS single point with a search for lower states in our DFT code (234 atoms): 54 s on one H100.", "r²SCAN displacements of hydrogen in our DFT code (234 atoms): 342 s on 16 vCPUs (Intel Xeon 6975P-C)."]}